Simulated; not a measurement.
{"formula": "Ti3CoNi2", "space_group": "P-3m1", "property": "magnetic ground state among collinear orders", "method": {"name": "r²SCAN", "program": "dft", "known_error": "On metals of V to Ni other than oxides and halides in our tests, it told rightly whether a magnet has a net moment or is an antiferromagnet in 82 of 96, made strong magnets' net moments 14% too large on average, and gave moments to 13 of 22 that have no magnetic order. Its competing phases and elements may have used any of our builds. Put on one zero, their energies agreed within 0.13 meV per atom in nine of ten, but about one magnetic run in fifty ended in another state."}, "notes": ["The moments are spins alone, and a site's is that within a sphere whose radius is about 0.4 of its atom's shortest bond.", "A label such as Ti1 counts that element's sites, in the structure's order.", "The polarisation is averaged over about 0.1 eV.", "Moments that are too large can reverse the polarisation's sign, as they do in iron.", "r²SCAN puts the magnetic metals Cr, Fe and Co too low in energy beside many of their compounds, so one that has been made can seem unstable, most of all where that element is among its competing phases.", "In our tests r²SCAN made most magnetic metals' net moments too large, a few by over half. A weak moment can be several times too large, and even a large one may not be real."], "caution": "Some of these results are doubtful; see the notes after them.", "values": {"magnetic_order": "ferrimagnetic", "kind_of_order_is_decided_in_this_method": true, "net_moment_μB_per_formula_unit": 1.34, "magnetisation_T": 0.19, "site_moments_μB": {"Ti1": 0.46, "Ti2": 0.4, "Ti3": 0.43, "Co": -1.48, "Ni1": 0.39, "Ni2": 0.64, "Ni3": 0.51}, "spin_polarisation_at_fermi_level_percent": 28, "list_of_orders": [{"order": "the ground state's order (spins opposed in all of the Co–Ni1 pairs at 2.98 Å, none of the Co–Co pairs at 4.20 Å and all of the Co–Ni2 pairs at 4.25 Å)", "energy_meV_per_magnetic_atom": 0}, {"order": "spins opposed in half of the Co–Ni1 pairs at 2.98 Å, all of the Co–Co pairs at 4.20 Å and half of the Co–Ni2 pairs at 4.25 Å", "energy_meV_per_magnetic_atom": 6.8}, {"order": "spins opposed in all of the Co–Co pairs at 4.20 Å and all of the Co–Ni2 pairs at 4.25 Å (0.6 μB on only half of the Ni)", "energy_meV_per_magnetic_atom": 7.1}]}, "structure": {"cell": {"a": 4.237, "c": 10.372}, "sites": [["Ti", "2c", 0, 0, 0.2484], ["Ti", "2d", "1/3", "2/3", 0.0849], ["Ti", "2d", "1/3", "2/3", 0.5872], ["Co", "2d", "1/3", "2/3", 0.8353], ["Ni", "1a", 0, 0, 0], ["Ni", "1b", 0, 0, 0.5], ["Ni", "2d", "1/3", "2/3", 0.3394]], "relaxed_in": "r²SCAN", "starting_structure": "a calculated one from the Alexandria database"}, "ground_state": {"method": "r²SCAN", "program": "dft", "energy_above_hull_meV_per_atom": 59}, "notes_on_the_results": {"notes": ["By their coarse meshes of k-points, the list's energies can be several meV off.", "Spins are parallel out to 2.96 Å, and opposed in all of the Co–Ni3 pairs at 3.04 Å and in none of the Ni3–Ni3 pairs at 4.13 Å. That leaves out the Ni atoms with smaller moments.", "This is the lowest state found from 11 collinear starts. The list's distances and energies, per magnetic atom, are from rougher runs with fewer k-points, on the structure relaxed from parallel spins. Some spins of a parallel start turned over by themselves, so there is no relaxed parallel state to compare with. The list leaves out further states, from +15.4 up. The atoms that count as magnetic here are all of the Co and 3/4 of the Ni."]}}